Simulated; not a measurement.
{"formula": "C6H16N2O6P2Pb", "space_group": "C2/c", "property": "refractive index and optical absorption", "method": {"name": "r²SCAN+rVV10 by independent particles, moved to HSE06's gap, without excitons, local fields, phonons or spin–orbit coupling", "program": "dft", "known_error": "In our tests on 54 crystals with direct gaps over 1.2 eV, it missed the refractive index measured below the gap by 3% on average, while Abbe numbers were about a quarter too high, and absorption near the edge was often only half the measured."}, "notes": ["Local fields would lower the index and the absorption most for light polarised perpendicular to its chains. If p, d or f levels of Pb form a band edge, spin–orbit coupling mixes them, which can brighten a weak or forbidden transition, though not one that parity forbids, and can shrink the spread between polarisations.", "The onsets share the error of HSE06's gap. In our tests on 56 compounds of Tl, Pb or Bi, HSE06 without spin–orbit coupling missed the measured gap by 0.5 eV on average, and was usually too wide.", "Coordinates of k are in the reciprocal axes of the conventional cell.", "The remaining notes are on the crystal's structure and ground state.", "The gap in r²SCAN+rVV10 is typically 20 to 30% too narrow, by our tests.", "With spin–orbit coupling a gap in r²SCAN+rVV10 is usually too narrow, so it needn't be nearer the real one than the gap without."], "caution": "Some of these results are doubtful; see the notes after them.", "values": {"refractive_index_at_long_wavelengths": 1.7, "electronic_permittivity": 2.89, "refractive_index_at_589_nm": 1.72, "refractive_index_at_589_nm_by_polarisation": {"perpendicular to the ab plane": 1.7, "along b": 1.73, "along a": 1.74}, "birefringence_at_long_wavelengths": 0.036, "birefringence_at_589_nm": 0.038, "abbe_number": 44, "onset_of_direct_absorption_at_1_per_μm_eV": 5.45, "onset_above_band_gap_eV": 0.33, "onset_of_direct_absorption_at_10_per_μm_eV": 5.83, "direct_absorption_at_589_nm_per_μm": 0, "efficiency_of_an_ideal_solar_cell_0.5_μm_thick_by_direct_absorption_percent": 0.0}, "structure": {"cell": {"a": 17.148, "b": 8.774, "c": 8.237, "beta": 105.54}, "sites": [["N", "8f", 0.0888, 0.2428, 0.3476], ["H", "8f", 0.0505, 0.1191, 0.1228], ["H", "8f", 0.0479, 0.2036, 0.5646], ["H", "8f", 0.0722, 0.0056, 0.3055], ["H", "8f", 0.1386, 0.3091, 0.5992], ["H", "8f", 0.1398, 0.1085, 0.5649], ["H", "8f", 0.1934, 0.1523, 0.945], ["H", "8f", 0.204, 0.1628, 0.3305], ["H", "8f", 0.1998, 0.3559, 0.3927], ["Pb", "4e", 0, 0.4834, 0.25], ["C", "8f", 0.0443, 0.113, 0.2509], ["C", "8f", 0.1048, 0.2138, 0.5299], ["C", "8f", 0.1671, 0.2672, 0.3078], ["P", "8f", 0.1585, 0.3372, 0.0955], ["O", "8f", 0.0822, 0.4339, 0.0505], ["O", "8f", 0.1425, 0.1985, 0.9694], ["O", "8f", 0.236, 0.4183, 0.0962]], "relaxed_in": "r²SCAN+rVV10", "starting_structure": "a measured one from the Crystallography Open Database"}, "ground_state": {"method": "r²SCAN+rVV10", "program": "dft", "energy_above_hull_meV_per_atom": 126, "magnetic_order": "none"}, "notes_on_the_results": {"notes": ["Every transition is moved up by 0.82 eV, which makes the least direct gap 5.20 eV, as in HSE06. The band gap in HSE06 is 5.12 eV, and without phonons nothing is absorbed between the two.", "The transition across r²SCAN+rVV10's least direct gap, at a point near k = (0.66, 0, −0.03), is weak: its Kane energy 2|p|²/m is 0.06 eV, as a mean over polarisations. The first transition at that point whose mean Kane energy is 1 eV or more lies 0.61 eV higher.", "Some polarisation reaches 1 per μm at 5.21 eV, and at 6.36 eV all of them do, a spread of 1.15 eV. The first polarisation lies along b and the last at 24° from c, 90° apart.", "Up to 12 eV, the mean ε₂, smoothed, has peaks of 2.8 at 6.5 eV, 1.4 at 7.5 eV and 2.1 at 9.1 eV.", "Spin–orbit coupling, which is left out, narrows the least direct gap by 0.59 eV, and may move the onsets by as much."]}, "run_times": {"this_property": ["HSE06 single point with band energies (66 atoms, 12 k-points, bands at 5 k-points): 48 s on 16 vCPUs (AMD EPYC).", "r²SCAN+rVV10 single point with independent-particle optics, 2 runs (66 atoms, 32 k-points): 39 s (1 k-point for the optics, 97 empty bands) and 6.7 min (151 empty bands) on 16 vCPUs (AMD EPYC).", "Together these used 2.2 vCPU-hours."]}}